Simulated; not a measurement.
{"formula": "SrMg5Zn2", "space_group": "Immm", "property": "plasma frequency and Fermi velocity", "method": {"name": "r²SCAN", "program": "The DFT code and BoltzTraP2 26.3.1", "known_error": "In our tests on 28 metals, its plasma frequencies missed the measured ones by 13% in the median and were mostly too high, most of all in the magnets Fe and FeSn, at 1.7 and 2.6 times the measured."}, "notes": ["BoltzTraP2 interpolated the bands from 1272 irreducible k-points. The sums over the Fermi surface are at 300 K, without spin–orbit coupling. The plasma frequency is Drude's, unscreened. All electrons are taken to have one mean free path λ, which isn't calculated. Correlations that make electrons heavier are left out."], "values": {"plasma_frequency_eV": 5.7, "rms_fermi_velocity_1e5_m_per_s": 8.24, "resistivity_times_mean_free_path_1e-16_ohm_m2": 12.9, "lowest_plasma_frequency_eV": 5.21, "highest_plasma_frequency_eV": 6.37, "resistivity_times_mean_free_path_along_best_axis_1e-16_ohm_m2": 11.0, "resistivity_times_mean_free_path_along_worst_axis_1e-16_ohm_m2": 14.4}, "structure": {"cell": {"a": 4.287, "b": 8.303, "c": 10.691}, "sites": [["Sr", "2a", 0, 0, 0], ["Mg", "2d", 0.5, 0, 0.5], ["Mg", "8l", 0, 0.1858, 0.3427], ["Zn", "4j", 0.5, 0, 0.2418]], "relaxed_in": "r²SCAN", "starting_structure": "a calculated one from the Alexandria database"}, "ground_state": {"method": "r²SCAN", "program": "dft", "energy_above_hull_meV_per_atom": 0, "magnetic_order": "none"}, "notes_on_the_results": {"notes": ["The plasma frequency is 6.37 eV along a, 5.45 along b and 5.21 along c, with a root mean square of 5.70. On their own k-mesh, these sums have 0.44 states per eV and atom at the Fermi level.", "The resistivity times λ is 11.0 × 10⁻¹⁶ Ω m² along a, 14.0 along b and 14.4 along c, with a harmonic mean of 12.9."]}, "run_times": {"this_property": ["r²SCAN single point with band energies (8 atoms, 288 k-points, bands at 78 k-points): 25 s on 4 vCPUs (AMD EPYC).", "r²SCAN single point with band energies, 6 runs (8 atoms, 288 k-points): from 12 s (bands at 188 k-points) to 25 s (bands at 1,272 k-points) on 16 vCPUs (AMD EPYC), summing to 1.8 min.", "BoltzTraP2, band interpolation and Boltzmann transport, 4 runs (8 atoms, 6 bands): from 7 s (78 irreducible k-points) to 12 s (1,272 irreducible k-points) on 4 vCPUs (AMD EPYC), summing to 39 s.", "Together these used 33 vCPU-minutes."]}}